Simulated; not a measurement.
{"formula": "Au2PtAl", "space_group": "P4mm", "property": "orbital make-up of the electronic states", "method": {"name": "r²SCAN, with Löwdin's projections of the states", "program": "our DFT code", "known_error": "In our tests on 61 crystals, our DFT code and VASP agreed within 0.05 eV on a centre and 1 point on a share nine times in ten, but another choice of orbitals often changes a share by 10 to 60% of itself, and typically moves a centre by 0.1 eV, or by 0.3 for an early metal's d and 0.7 for a metal's p."}, "notes": ["Our DFT code projects the states on free atoms' orbitals, made orthogonal by Löwdin's method, and our own script averages over energy, so counts and shares are approximate.", "A shell's centre is the mean energy of the middle 80% of its filled states, over all its element's atoms, and its marks are the means around their 10% and 90% points. Its count includes its share of the bonds, so a formally empty shell has one too.", "Energies are from the Fermi level, and states are counted down to −12 eV, or −17 for Al 3p. A shell may have gaps between its marks, so its centre is a mean and needn't be a level. Weight in a distant band can pull a mark far out, and the centre too.", "Densities of states are of both spins, and are converged to about 5%, except beside narrow peaks and in dips. Those at the Fermi level are averaged over about 0.1 eV, so beside a steep edge they take in its tail.", "The rest of the states lies in shells that aren't named, such as most elements' outer s, or in no orbital, as between the atoms. Most metals' empty p shells aren't projected on, so their neighbours' counts and shares take in part of that weight.", "These states are calculated without spin–orbit coupling, which would split Au 5d and Pt 5d."], "structure": {"cell": {"a": 2.94, "c": 7.42}, "sites": [["Au", "1a", 0, 0, 0], ["Au", "1b", 0.5, 0.5, 0.2839], ["Pt", "1a", 0, 0, 0.5637], ["Al", "1b", 0.5, 0.5, 0.7628]], "relaxed_in": "r²SCAN", "starting_structure": "a calculated one from the Alexandria database"}, "values": {"filled_shells": {"Au 5d": {"electrons_per_atom": 9.7, "centre_eV": -4.75, "lower_mark_eV": -6.8, "upper_mark_eV": -2.5}, "Pt 5d": {"electrons_per_atom": 9.1, "centre_eV": -3.8, "lower_mark_eV": -6.2, "upper_mark_eV": -1.7}, "Al 3p": {"electrons_per_atom": 2.3, "centre_eV": -5.19, "lower_mark_eV": -8.9, "upper_mark_eV": -0.9}}, "states_at_the_fermi_level_per_eV_per_atom": 0.28, "mean_states_per_eV_per_atom_in_ranges_from_the_fermi_level": {"−1.5 to 0 eV": 0.34, "−0.3 to 0 eV": 0.29, "0 to 0.3 eV": 0.28, "0 to 1.5 eV": 0.26}, "shares_at_the_fermi_level_percent": {"Pt 5d": 24, "Al 3p": 22, "Au 5d": 15, "the rest": 39}, "states_at_the_fermi_level_per_eV_per_atom_of_its_element": {"Au 5d": 0.081, "Pt 5d": 0.27, "Al 3p": 0.24}}, "ground_state": {"method": "r²SCAN", "program": "our DFT code", "energy_above_hull_meV_per_atom": 114, "magnetic_order": "none"}, "notes_on_the_results": {"notes": ["Within 1.5 eV of the Fermi level the density of states, per eV and atom and averaged over about 0.1 eV, is highest (0.44) at the lower end of that range. Within 1.5 eV of the Fermi level it is lowest (0.24) at +0.85 eV.", "The remaining notes are on the crystal's structure and ground state.", "The crystal's relaxation began in space group Pmm2 with 4 atoms in the primitive cell, and ended within 0.03 Å of the higher symmetry of space group P4mm."]}, "run_times": {"this_property": ["Our DFT code, r²SCAN single point with density of states (4 atoms, 720 k-points, 4,356-point k-mesh for the density of states): 76 s on 4 vCPUs (Intel Xeon)."]}}